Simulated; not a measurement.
{"formula": "In3Se", "space_group": "Imm2", "property": "plasma frequency and Fermi velocity", "method": {"name": "r²SCAN+rVV10", "program": "The DFT code and BoltzTraP2 26.3.1", "known_error": "In our tests on 28 metals, its plasma frequencies missed the measured ones by 13% in the median and were mostly too high, most of all in the magnets Fe and FeSn, at 1.7 and 2.6 times the measured."}, "notes": ["BoltzTraP2 interpolated the bands from 306 irreducible k-points. The sums over the Fermi surface are at 300 K, without spin–orbit coupling. The plasma frequency is Drude's, unscreened. All electrons are taken to have one mean free path λ, which isn't calculated. Correlations that make electrons heavier are left out."], "caution": "The crystal's structure or ground state is in some doubt; see the notes after the results.", "structure": {"cell": {"a": 4.119, "b": 11.275, "c": 4.587}, "sites": [["In", "2a", 0, 0, 0], ["In", "4d", 0, 0.2561, 0.2172], ["Se", "2b", 0, 0.5, 0.0657]], "relaxed_in": "r²SCAN+rVV10", "starting_structure": "a calculated one from the Alexandria database"}, "values": {"plasma_frequency_eV": 5.54, "rms_fermi_velocity_1e5_m_per_s": 9.97, "resistivity_times_mean_free_path_1e-16_ohm_m2": 16.8, "lowest_plasma_frequency_eV": 4.24, "highest_plasma_frequency_eV": 6.37, "resistivity_times_mean_free_path_along_best_axis_1e-16_ohm_m2": 13.5, "resistivity_times_mean_free_path_along_worst_axis_1e-16_ohm_m2": 26.4}, "ground_state": {"method": "r²SCAN+rVV10", "program": "dft", "energy_above_hull_meV_per_atom": 84, "magnetic_order": "none"}, "notes_on_the_results": {"notes": ["The plasma frequency is 6.37 eV along a, 5.79 along c and 4.24 along b, with a root mean square of 5.54. On their own k-mesh, these sums have 0.31 states per eV and atom at the Fermi level.", "The resistivity times λ is 13.5 × 10⁻¹⁶ Ω m² along a, 15.1 along c and 26.4 along b, with a harmonic mean of 16.8.", "The remaining notes are on the crystal's structure and ground state.", "The crystal's relaxation moved far from the starting structure."]}, "run_times": {"this_property": ["r²SCAN+rVV10 single point with band energies (4 atoms, 400 k-points, bands at 130 k-points): 16 s on 4 vCPUs (AMD EPYC).", "r²SCAN+rVV10 single point with band energies, 2 runs (4 atoms, 400 k-points): 6 s (bands at 306 k-points) and 13 s (bands at 320 k-points) on 16 vCPUs.", "BoltzTraP2, band interpolation and Boltzmann transport, 2 runs (4 atoms, 3 bands): 7 s (130 irreducible k-points) and 8 s (306 irreducible k-points) on 4 vCPUs (Intel Xeon).", "Together these used 7.1 vCPU-minutes."]}}